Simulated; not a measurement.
{"formula": "Ag2MoI4O14", "space_group": "C2/c", "property": "refractive index and optical absorption", "method": {"name": "r²SCAN by independent particles, moved to HSE06's gap, without excitons, local fields, phonons or spin–orbit coupling", "program": "dft", "known_error": "In our tests on 54 crystals with direct gaps over 1.2 eV, it missed the refractive index measured below the gap by 3% on average, while Abbe numbers were about a quarter too high, and absorption near the edge was often only half the measured."}, "notes": ["If p, d or f levels of I form a band edge, spin–orbit coupling mixes them, which can brighten a weak or forbidden transition, though not one that parity forbids.", "The onsets share the error of HSE06's gap. In our tests on 25 oxides of early transition metals to which it gave 2 to 4 eV, HSE06 missed the measured gap, mostly an edge of absorption, by 0.4 eV on average, and was usually too wide.", "Coordinates of k are in the reciprocal axes of the conventional cell.", "The remaining notes are on the crystal's structure and ground state.", "r²SCAN puts Cu's and Ag's filled d levels too high, so such a compound's gap is typically 0.8 to 1.5 eV too narrow, and can close."], "caution": "Some of these results are doubtful; see the notes after them.", "structure": {"cell": {"a": 12.571, "b": 5.702, "c": 17.516, "beta": 99.07}, "sites": [["Ag", "8f", 0.1747, -0.0014, 0.4615], ["Mo", "4e", 0, 0.9264, 0.25], ["I", "8f", 0.0435, 0.4134, 0.5886], ["I", "8f", 0.2125, 0.5048, 0.8265], ["O", "8f", 0.0128, 0.151, 0.8592], ["O", "8f", 0.0493, 0.3062, 0.9976], ["O", "8f", 0.1093, 0.1107, 0.2552], ["O", "8f", 0.1146, 0.3707, 0.7491], ["O", "8f", 0.1224, 0.3899, 0.3907], ["O", "8f", 0.1619, 0.2553, 0.5681], ["O", "8f", 0.2362, 0.2547, 0.1213]], "relaxed_in": "r²SCAN", "starting_structure": "a measured one from the Crystallography Open Database"}, "values": {"refractive_index_at_long_wavelengths": 2.16, "electronic_permittivity": 4.68, "refractive_index_at_589_nm": 2.25, "refractive_index_at_589_nm_by_polarisation": {"along b": 2.19, "at 28° from c": 2.26, "at 19° from a": 2.3}, "birefringence_at_long_wavelengths": 0.096, "birefringence_at_589_nm": 0.109, "abbe_number": 17, "onset_of_direct_absorption_at_1_per_μm_eV": 3.36, "onset_above_band_gap_eV": 0.16, "onset_of_direct_absorption_at_10_per_μm_eV": 3.48, "direct_absorption_at_589_nm_per_μm": 0, "efficiency_of_an_ideal_solar_cell_0.5_μm_thick_by_direct_absorption_percent": 1.9}, "ground_state": {"method": "r²SCAN", "program": "dft", "energy_above_hull_meV_per_atom": 0, "magnetic_order": "none"}, "notes_on_the_results": {"notes": ["Every transition is moved up by 1.11 eV, which makes the least direct gap 3.34 eV, as in HSE06. The band gap in HSE06 is 3.20 eV, and without phonons nothing is absorbed between the two.", "The transition across r²SCAN's least direct gap, at a point near k = (0.78, 0.03, −0.05), is weak: its Kane energy 2|p|²/m is 0.04 eV, as a mean over polarisations. The first transition at that point whose mean Kane energy is 1 eV or more lies 2.14 eV higher.", "The polarisations' onsets lie close together: their spread, from where one reaches 1 per μm to where all do, is 0.03 eV.", "Up to 10 eV, the mean ε₂, smoothed by 0.1 eV, has peaks of 1.2 at 3.6 eV, 5.6 at 5.5 eV and 6.0 at 6.6 eV.", "Sunlight (AM1.5G) offers 1.1 mA/cm² above the band gap of 3.20 eV, of which a film 500 nm thick on a mirror, with no reflection at its front, absorbs 0.7 by direct transitions. With only the radiative loss of a perfect absorber with that gap, a film's efficiency would be 1.9%.", "Spin–orbit coupling, which is left out, narrows the least direct gap by 0.08 eV, and may move the onsets by as much."]}, "run_times": {"this_property": ["HSE06 single point with band energies (42 atoms, 15 k-points, bands at 8 k-points): 55 s on 32 vCPUs (AMD EPYC).", "r²SCAN single point with independent-particle optics, 2 runs (42 atoms, 30 k-points): 78 s (1 k-point for the optics, 71 empty bands) and 11 min (140 empty bands, k·p interpolation between the k-points) on 16 vCPUs.", "Together these used 3.7 vCPU-hours."]}}